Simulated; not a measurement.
{"material": "Cmcm Pd₃Te₂(010) on Fm-3m Rh(110)", "family": "joints between two conductors", "design": {"substrate": "Rh", "film": "Pd3Te2", "fit": 1}, "method": "One abrupt interface between two stoichiometric slabs in vacuum, at 0 K, with the film strained to the substrate. Indices are on the axes of each space group's standard setting. Each crystal was relaxed beforehand in r²SCAN+rVV10 in VASP. The learned potential PET-MAD ranked its faces and endings, and with D3 chose the arrangement, and but for magnetic metals and some other magnets set the film's thinning and inner displacements and each slab's far face, which DFT holds as they are. r²SCAN+rVV10 in our DFT code (PAW, 480 eV, dipole correction) relaxed up to 6 Å on each side of the interface, and the same atoms of each slab alone, for up to three pairs of endings. The values are those of the pair with the highest work of separation less the cost of its two cuts, which is the potential's less what the bare slabs gain in DFT.", "check_against_measurements": {"summary": "The works were compared with published values for 30 pairs. The 6 pairs of solid elements, whose values rest on estimated surface energies, were 0.27 J/m² off (root mean square), but the 24 of a metal on a carbide, nitride or boride, mostly measured as liquid drops and then raised by 28% (the median by which the solid metals' calculated surface energies exceed their liquids' measured surface tensions), were 1.3 J/m² too high on average, and their differences hardly beat predicting none (1.15 against 1.26 J/m²). The work functions of 41 faces, nearly all of elements, were 0.31 eV off, and 0.11 eV too low on average. Works between other compounds, and the distance, are unchecked. About a fifth of the library was added after this comparison: most of its magnets, ordered alloys and semimetals, every crystal of over 24 atoms, and those with Pr, Nd or a noble gas.", "properties": {"work of separation": {"bar": "missed, with an error in a change of 1.18 J/m², against a bar of 0.45 and 1.44 for predicting no change", "least_change_taken_as_resolved": "1.45 J/m²"}, "contact potential": {"bar": "missed, with an error in a change of 0.41 eV, against a bar of 0.30 and 0.82 for predicting no change", "least_change_taken_as_resolved": "0.45 eV"}}}, "warnings": ["Nothing tests how far the two crystals would react in time, or whether this interface could be grown. Other faces, endings or oxygen contents can give very different values."], "substrate": {"formula": "Rh", "space_group": "Fm-3m", "lattice_lengths_A": [3.795, 3.795, 3.795], "face": "(110)", "cells_in_the_ending": 1, "outer_planes_before_relaxing": "Rh, Rh at 1.3 Å, Rh at 2.7 Å", "bare_work_function_eV": 4.56}, "film": {"formula": "Pd3Te2", "space_group": "Cmcm", "lattice_lengths_A": [3.875, 12.691, 7.969], "face": "(010)", "cells_in_the_ending": 1, "outer_planes_before_relaxing": "Pd₂, Te₂ at 1.1 Å, Pd₂ at 2.2 Å", "on_the_relaxed_bare_face": "each element's outermost atom lies at a depth of 0.0 Å for Pd and 0.5 Å for Te", "note": "The lattice lengths are the unstrained crystal's, and the bare levels the strained film's.", "bare_work_function_eV": 4.68}, "fit": "1 cell of Pd₃Te₂(010) on 3 of Rh(110), with [100] along [001], in 30.5 Å² and 47 atoms; the film is strained by +1.0% and −2.1% in the plane and +0.8% along its normal", "values": {"work_of_separation_J_per_m2": 3.47, "shortest_distance_across_A": 2.71, "contact_potential_eV": 0.12}, "standard_errors": {}, "definitions": {"work_of_separation_J_per_m2": "The energy to part the interface into two relaxed slabs, with the film still strained.", "shortest_distance_across_A": "The shortest distance between an atom of the substrate and one of the film.", "contact_potential_eV": "The film's work function less the substrate's, on the bare faces that join."}, "search": ["the learned potential PET-MAD, with D3's dispersion, relaxed 30 placings of 3 pairs of endings, and has a work of separation of 3.48 J/m² for this one", "Pd₃Te₂ ends, before relaxing and in one cell of its face, in Pd₂, Te₂ at 1.1 Å, Pd₂ at 2.2 Å"], "other_endings": ["in the same DFT with Pd₃Te₂ ending in Pd, Te₂ at 0.4 Å, Pd at 0.8 Å, Pd₂ at 2.5 Å, which ranks 0.32 J/m² behind: contact potential +0.28 eV and work of separation 3.15 J/m², with a bare work function of 4.84 eV for Pd₃Te₂ and Te–Rh nearest across (its joined cell's furthest atom, of Pd, moved 0.22 Å)"], "bonding": "shortest distance across 2.71 Å (Te–Rh, the film's atom first); contacts within 1.17 times their covalent radii and 0.7 Å of both atoms' shortest: Te–Rh 19.6 per nm² at 2.71–2.98 Å, Pd–Rh 32.7 per nm² at 2.73–2.86 Å", "structure": {"cell_A": [[0.0, 3.794, 0.0], [-8.049, 0.0, 0.0], [0.0, 0.0, 35.84]], "symbols": "Rh Rh Rh Rh Rh Rh Rh Rh Rh Rh Rh Rh Rh Rh Rh Rh Rh Rh Rh Rh Rh Rh Rh Rh Rh Rh Rh Pd Te Te Pd Pd Pd Te Te Pd Pd Pd Te Te Pd Pd Pd Te Te Pd Pd", "substrate_atoms": 27, "positions_from_the_learned_potential_A": [[-5.36, 3.79, 6.55], [-4.02, 1.9, 7.75], [-2.68, 0.0, 9.11], [-4.02, 1.9, 10.48], [-5.37, 0.0, 11.78], [-4.02, 1.9, 13.12], [-5.36, 0.0, 14.48], [-4.02, 1.9, 15.79], [-5.38, 3.79, 17.15], [-2.68, 3.79, 6.55], [-1.34, 1.9, 7.75], [-8.05, 0.0, 9.11], [-1.34, 1.9, 10.48], [-2.68, 0.0, 11.78], [-1.34, 1.9, 13.12], [-2.68, 0.0, 14.45], [-1.34, 1.9, 15.79], [-2.68, 3.79, 17.06], [-8.04, 3.79, 6.55], [-6.71, 1.9, 7.75], [-5.36, 0.0, 9.11], [-6.71, 1.9, 10.48], [0.0, 0.0, 11.78], [-6.71, 1.9, 13.12], [-8.05, 0.0, 14.48], [-6.71, 1.9, 15.78], [-8.04, 0.0, 17.13], [-6.64, 1.91, 29.29], [-4.65, 0.01, 29.13], [-0.58, 0.01, 29.14], [-2.62, 1.9, 28.57], [-0.12, 1.9, 27.02], [-5.13, 1.9, 27.01], [-2.62, 1.9, 25.96], [-6.64, 0.01, 25.78], [-1.14, 3.79, 24.75], [-4.09, 0.01, 24.75], [-6.64, 3.79, 23.1], [-4.7, 1.9, 22.61], [-0.54, 1.89, 22.63], [-2.61, 3.79, 22.38], [-0.08, 0.0, 20.57], [-5.26, 3.79, 20.55], [-2.66, 3.79, 19.77], [-6.68, 1.9, 18.78], [-1.25, 1.9, 18.63], [-4.07, 1.89, 18.62]], "relaxed_positions_A": [[-5.36, 3.79, 6.55], [-4.02, 1.9, 7.75], [-2.68, 0.0, 9.11], [-4.02, 1.9, 10.48], [-5.37, 0.0, 11.78], [-4.02, 1.9, 13.12], [-5.36, 0.0, 14.47], [-4.03, 1.9, 15.79], [-5.36, 3.79, 17.15], [-2.68, 3.79, 6.55], [-1.34, 1.9, 7.75], [-8.05, 0.0, 9.11], [-1.34, 1.9, 10.48], [-2.68, 0.0, 11.78], [-1.34, 1.9, 13.12], [-2.68, 0.0, 14.47], [-1.33, 1.9, 15.79], [-2.67, 3.79, 17.1], [-8.04, 3.79, 6.55], [-6.71, 1.9, 7.75], [-5.36, 0.0, 9.11], [-6.71, 1.9, 10.48], [0.0, 0.0, 11.78], [-6.71, 1.9, 13.13], [-8.05, 0.0, 14.48], [-6.7, 1.9, 15.8], [-8.04, -0.0, 17.15], [-6.65, 1.9, 29.3], [-4.66, 0.0, 29.15], [-0.58, 0.0, 29.15], [-2.62, 1.9, 28.59], [-0.12, 1.9, 27.03], [-5.13, 1.9, 27.03], [-2.62, 1.9, 25.98], [-6.64, 0.0, 25.79], [-1.14, 3.78, 24.77], [-4.09, 0.01, 24.77], [-6.65, 3.79, 23.11], [-4.71, 1.9, 22.64], [-0.54, 1.9, 22.65], [-2.62, 3.8, 22.43], [-0.09, -0.0, 20.59], [-5.26, 3.8, 20.57], [-2.67, 3.79, 19.81], [-6.7, 1.9, 18.78], [-1.26, 1.9, 18.64], [-4.08, 1.9, 18.64]], "largest_force_eV_per_A": 0.062}, "run_times": ["structure search with the learned potential PET-MAD and D3 (47 atoms): 123 s on 16 vCPUs (AMD EPYC).", "r²SCAN+rVV10 relaxation of a slab in our DFT code, 5 runs (20 to 47 atoms): 35 to 67 s each on 16 vCPUs (AMD EPYC, Intel Xeon).", "r²SCAN+rVV10 single point of a slab in our DFT code, 5 runs (20 to 47 atoms): 19 to 164 s each on 16 vCPUs (AMD EPYC, Intel Xeon)."]}